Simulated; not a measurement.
{"formula": "Ca2Cu5Al5", "space_group": "Pmmm", "property": "surface energy and work function", "of": {"face": "(0 0 1)", "terminations": ["CaCu, with Cu at 1.47 Å beneath it as cut", "Cu, with 2 Al at 0.71 Å beneath it as cut"]}, "method": {"name": "r²SCAN on a slab", "program": "dft", "known_error": "In our r²SCAN tests, work functions were 0.2 eV too low on average and up to 0.7 (37 faces of 16 crystals), and five elements' mean surface energies within 21% of measurement; compounds' are untested."}, "notes": ["The surface stress is rough: in our test on one face of a metal, it went from 0.8 to 1.9 N/m with the mesh and the thickness.", "The slab's two sides differ, so its energy and stress are their means, and any pair of numbers is in the order of the terminations.", "The slab is bare and stoichiometric. A learned potential (PET-OMat) chose its cut and starting positions, from which r²SCAN relaxed it, with its middle held. A reconstruction may have been missed, and no other thickness was tried."], "values": {"mean_surface_energy_J_per_m2": 1.28, "work_function_eV": [2.97, 4.43], "mean_tensile_surface_stress_averaged_over_directions_N_per_m": 0.8, "outer_atoms_move_out_from_slab_middle_A": [{"Ca": 0.04, "Cu": -0.13}, {"Cu": -0.38}]}, "structure": {"cell": {"a": 4.078, "b": 5.324, "c": 9.104}, "sites": [["Ca", "1a", 0, 0, 0], ["Ca", "1g", 0, 0.5, 0.5], ["Cu", "1d", 0.5, 0, 0.5], ["Cu", "2q", 0, 0, 0.3389], ["Cu", "2r", 0, 0.5, 0.1679], ["Al", "1f", 0.5, 0.5, 0], ["Al", "4v", 0.5, 0.2498, 0.2603]], "relaxed_in": "r²SCAN", "starting_structure": "a guess, made by putting other elements into another crystal's structure, and relaxing or resizing it with learned potentials", "slab": {"atoms": 24, "thickness_A": 18.2, "surface_cell": {"a": 4.08, "b": 5.32, "gamma": 90.0}}}, "ground_state": {"method": "r²SCAN", "program": "dft", "energy_above_hull_meV_per_atom": 6, "magnetic_order": "none"}, "notes_on_the_results": {"notes": ["The cut breaks 18.4 Ca–Al (3.27 Å), 13.8 Ca–Cu (3.02 to 3.04 Å), 13.8 Cu–Cu (2.51 to 2.93 Å) and 9.2 Cu–Al (2.56 Å) bonds per nm², for the two new faces together.", "Another cut of this face gives 1.21 J/m², as the mean of its two sides."]}, "run_times": {"this_property": ["The learned potential PET-OMat, first guess at the structure, which DFT may not use (12 atoms): 7 s on 4 vCPUs (AMD EPYC).", "The learned potential PET-OMat, screening and relaxations of candidate slabs, 3 runs (at most 112 atoms): from 40 s (1 face) to 4.8 min (13 faces) on 16 vCPUs (AMD EPYC), summing to 6.2 min.", "r²SCAN relaxation in a fixed cell, 5 runs (cell with vacuum): from 39 s (24 atoms, 63 k-points, 4 steps) to 1.9 min (48 atoms, 20 k-points, 5 steps) on 16 vCPUs (Intel Xeon), summing to 5.5 min.", "r²SCAN single point, 9 runs: from 13 s (12 atoms, 1,092 k-points) to 2.7 min (36 atoms, 84 k-points, cell with vacuum) on 16 vCPUs (Intel Xeon), summing to 9.7 min.", "Together these used 5.7 vCPU-hours.", "These runs were for 5 cuts of its faces together."]}}